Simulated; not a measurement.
{"material": "amorphous SiO₂/largely crystalline HfO₂ with an oxide layer of Th, at 10.9×10¹⁴ cations/cm²", "family": "thinner and thicker dipole layers between amorphous silica and largely crystalline hafnia", "design": {"dopant": "Th", "codopant": null, "share": 50, "cations": 12}, "added_cations_1e14_per_cm2": {"Th": 10.88}, "method": "Learned potentials made this structure. NEP89 quenched the two films, and PET-MAD relaxed them, and then, with every mass set to 25 u, melted the middle of the stack at 5000 K, held it at 3200 K for 4.5 ps, cooled it to 1400 K in 9 ps and then to 100 K, and relaxed it. r²SCAN at 500 eV (PAW, Γ point, dipole correction) then relaxed it for up to 12 steps, towards 0.12 eV/Å. Atoms tagged 0 stayed where the potentials put them, and those tagged 2 moved as one body. The undoped stacks' and crystalline oxides' values were calculated beforehand in the DFT code, with the same PAW files. A threshold shift is the vacuum step of a blank, which is the same stack with a layer of HfO₂, less this stack's. The blank's layer has as many cations as this one. What HSE06 adds to the blank is taken from a blank with eight. No cell was tested for whether bonds still join the silica to the hafnia.", "check_against_measurements": "At this dose the method failed its check. With La, Al and Y, mean shifts from the blank were 0.37 V off, where predicting no shift gives 0.29, though the three came out in the measured order. From the stack with no layer, which wasn't the check's zero, they were 0.20 V off. The measured values were interpolated or scaled from other doses, and the other elements and quantities are unchecked at this one. No measured shift was compared for Th.", "limits": "There is no silicon channel, gate metal or fixed charge, and the layer was put at the interface by hand. The potentials have no explicit long-range electrostatics. PET-MAD's energies favour large dipoles more than r²SCAN's do, so it probably exaggerates differences between layers. The slab's free faces can set its gap. The melt's height is fixed by an assumed volume for each oxide, which the added thickness mostly repeats.", "note": "This is one small glass. Its step scatters from glass to glass by 0.6 to 1.2 V, depending on the layer, so only the mean of many is a prediction. A state's shares are as the DFT code divides it among the atoms, and another division would give other shares.", "zero_of_the_shifts": "The blank only adds HfO₂ to HfO₂, which should shift nothing, yet its vacuum step lies 0.41 ± 0.05 V from that of the stack with no layer, for an unknown cause. So the zero of these shifts is unsure by about that much, and those from the blank were mostly more negative than the measured ones.", "threshold_shift_of_all_cells_V": {"mean": -0.515, "standard_error": 0.069, "cells": 127, "mean_from_the_stack_with_no_layer": -0.105}, "r2SCAN": {"vacuum_step_hafnia_less_silica_eV": -1.113, "slab_gap_eV": 4.392, "highest_filled_state_shares": {"O": 0.93, "Si": 0.0, "Hf": 0.01, "Th": 0.05}, "lowest_empty_state_shares": {"O": 0.39, "Si": 0.0, "Hf": 0.61, "Th": 0.0}, "threshold_shift_V": -0.87, "largest_force_left_eV_per_angstrom": 0.084, "dopants": {"Th": {"effective_coordination_number": 6.05, "oxygen_bond_angstrom": 2.374, "share_of_its_oxygens_on_Si": 0.47, "share_of_its_oxygens_on_Hf": 0.38}}, "Si_O_Si_bridges": 39, "oxygens_on_one_Si": 18, "O_O_bonds": 0}, "structure_from_the_learned_potentials": {"cell_angstrom": [10.5, 10.5, 31.0], "elements": "O O O O Si O Si O O O O O Si O O Si Si Si O Si Si O O O Si O Si O O Si O O O Si O O O O O Si Si O O Si O O O O O Si Si O O O O O O Si Si O Si O O O Si Si O O Si O O Si O O Hf Hf O O O O O O O O O Hf Hf O Hf O Hf Hf Hf Hf O O Hf O Hf O O O O O O O O Hf Hf O Hf Hf Hf O O O Hf O O O O O O Hf O Hf O O O O O O Hf Hf O O O Hf O O O O Hf Hf O O O O Th O O O O O O O O Th Th Th O Th Th Th O Th O Th O O O O O Th Th O O Th O O", "tags": "101100001101111010111001000011101101111100010001011101000000111001010010112112121122211212111222212212111212222211222221211211111212212111122212111111111111111111111111111111111111", "positions_angstrom": [[6.147, 7.077, 9.936], [8.443, 6.073, 7.988], [7.122, 9.184, 14.062], [4.556, 1.117, 10.262], [9.724, 2.888, 8.47], [2.887, 0.908, 8.174], [4.263, 3.494, 7.142], [10.034, 6.24, 5.978], [0.755, 9.138, 10.296], [8.482, 1.268, 12.306], [4.219, 4.968, 6.475], [0.233, 5.902, 11.326], [3.411, 1.846, 9.399], [5.948, 5.139, 8.77], [3.891, 5.982, 10.715], [7.697, 0.242, 5.999], [4.209, 5.852, 12.302], [8.454, 5.959, 6.355], [1.28, 8.534, 12.887], [8.544, 8.47, 14.441], [9.696, 4.944, 10.605], [3.634, 6.554, 8.337], [2.22, 6.694, 6.172], [6.818, 9.691, 10.06], [1.938, 1.7, 7.088], [7.77, 4.581, 5.765], [6.352, 8.117, 6.259], [4.83, 7.526, 6.115], [6.974, 3.116, 11.244], [6.299, 3.66, 12.64], [3.42, 1.376, 12.592], [3.028, 2.708, 6.386], [8.917, 8.723, 9.118], [7.304, 6.012, 9.182], [8.655, 2.882, 7.282], [9.029, 2.014, 9.697], [9.53, 9.734, 14.337], [9.479, 3.67, 11.603], [2.148, 2.162, 10.385], [8.476, 2.422, 11.204], [7.491, 9.409, 8.642], [9.236, 10.458, 5.556], [0.541, 7.594, 8.073], [1.552, 9.477, 11.641], [6.641, 9.567, 5.527], [3.904, 3.24, 8.734], [10.012, 4.357, 9.104], [8.223, 5.718, 10.469], [6.643, 8.289, 7.842], [4.795, 6.172, 9.419], [1.953, 1.89, 11.957], [1.517, 4.406, 15.169], [7.672, 0.173, 7.633], [5.864, 7.209, 16.198], [0.144, 10.117, 7.841], [0.609, 8.67, 5.672], [5.844, 3.1, 6.971], [0.024, 8.908, 8.921], [0.727, 7.261, 6.473], [7.322, 1.73, 5.447], [9.497, 10.466, 17.413], [5.477, 10.148, 12.363], [4.467, 9.064, 17.78], [1.306, 0.767, 5.916], [0.179, 10.134, 6.21], [4.244, 0.29, 11.634], [0.671, 2.4, 7.888], [1.614, 3.125, 12.869], [3.73, 6.478, 6.739], [7.495, 7.1, 5.713], [4.793, 4.31, 12.339], [7.357, 3.101, 6.354], [2.804, 7.238, 19.56], [0.223, 1.718, 21.92], [7.858, 6.93, 25.125], [1.537, 3.608, 21.387], [0.035, 7.089, 19.892], [9.006, 1.68, 25.552], [2.715, 3.3, 19.551], [9.332, 3.431, 23.74], [9.546, 5.439, 15.465], [7.824, 5.228, 20.915], [3.756, 5.176, 25.55], [1.358, 3.427, 23.547], [1.319, 8.679, 25.505], [9.606, 8.87, 20.413], [9.71, 1.642, 20.172], [9.008, 8.678, 25.553], [6.658, 3.539, 21.398], [6.607, 3.432, 23.54], [4.136, 8.713, 19.925], [1.805, 10.484, 21.507], [1.591, 6.927, 21.342], [7.859, 3.43, 25.126], [3.762, 8.683, 25.549], [6.566, 8.681, 25.494], [5.198, 8.682, 24.019], [4.744, 5.058, 14.984], [10.45, 8.68, 24.03], [3.761, 1.68, 25.549], [4.572, 1.573, 18.17], [4.078, 3.43, 23.732], [2.731, 1.549, 15.71], [9.1, 9.233, 18.456], [0.349, 5.255, 17.972], [4.082, 6.931, 23.74], [8.05, 0.066, 16.682], [5.198, 1.682, 24.019], [7.861, 10.429, 25.126], [1.317, 1.682, 25.507], [10.449, 1.681, 24.032], [2.611, 3.429, 25.13], [6.714, 10.236, 21.402], [10.184, 1.638, 15.16], [9.331, 6.933, 23.734], [6.561, 5.181, 25.497], [2.611, 6.93, 25.13], [6.608, 6.929, 23.538], [1.36, 6.933, 23.546], [0.257, 5.253, 21.886], [4.081, 10.433, 23.733], [5.444, 5.163, 21.93], [8.585, 0.134, 20.984], [2.616, 10.43, 25.131], [0.289, 8.708, 21.979], [6.534, 6.8, 21.387], [0.025, 3.491, 19.998], [5.783, 0.916, 15.921], [2.736, 1.845, 21.69], [1.314, 5.184, 25.498], [5.419, 3.483, 19.845], [9.004, 5.183, 25.549], [5.195, 5.18, 24.021], [4.044, 1.913, 20.097], [6.565, 1.683, 25.493], [5.389, 8.636, 21.818], [2.73, 5.255, 21.195], [9.389, 5.192, 19.501], [6.078, 9.902, 19.588], [9.334, 10.43, 23.74], [1.36, 10.429, 23.55], [6.609, 10.429, 23.54], [4.118, 0.289, 16.633], [10.445, 5.183, 24.025], [7.885, 8.267, 21.204], [1.064, 0.51, 12.181], [5.953, 2.462, 13.664], [7.186, 4.776, 13.389], [0.494, 6.062, 13.565], [1.171, 7.398, 15.273], [0.476, 10.432, 19.993], [3.212, 9.432, 15.322], [8.362, 6.692, 18.355], [7.853, 2.468, 20.198], [5.177, 7.052, 12.784], [5.565, 7.07, 19.601], [2.873, 5.877, 13.228], [3.717, 7.156, 15.369], [7.032, 5.27, 15.56], [7.738, 1.079, 14.464], [5.621, 1.579, 21.71], [1.146, 10.382, 14.728], [6.786, 8.438, 11.905], [6.856, 8.403, 17.768], [2.76, 8.67, 21.583], [10.249, 3.496, 16.465], [9.706, 1.431, 18.094], [3.876, 5.258, 18.962], [3.122, 9.655, 11.256], [8.805, 7.383, 13.275], [8.55, 4.017, 18.109], [7.88, 3.018, 15.818], [8.482, 7.844, 15.938], [6.778, 2.48, 17.835], [10.435, 7.216, 17.133], [3.27, 0.037, 19.97], [3.108, 6.093, 17.126], [3.361, 3.404, 14.427], [5.814, 4.339, 17.336], [0.327, 9.784, 16.782]]}, "structure_after_r2SCAN": {"cell_angstrom": [10.5, 10.5, 31.0], "elements": "O O O O Si O Si O O O O O Si O O Si Si Si O Si Si O O O Si O Si O O Si O O O Si O O O O O Si Si O O Si O O O O O Si Si O O O O O O Si Si O Si O O O Si Si O O Si O O Si O O Hf Hf O O O O O O O O O Hf Hf O Hf O Hf Hf Hf Hf O O Hf O Hf O O O O O O O O Hf Hf O Hf Hf Hf O O O Hf O O O O O O Hf O Hf O O O O O O Hf Hf O O O Hf O O O O Hf Hf O O O O Th O O O O O O O O Th Th Th O Th Th Th O Th O Th O O O O O Th Th O O Th O O", "tags": "101100001101111010111001000011101101111100010001011101000000111001010010112112121122211212111222212212111212222211222221211211111212212111122212111111111111111111111111111111111111", "positions_angstrom": [[6.198, 7.077, 9.936], [8.443, 6.073, 7.988], [7.391, 9.192, 14.07], [4.626, 1.098, 10.221], [9.724, 2.888, 8.47], [2.887, 0.908, 8.174], [4.263, 3.494, 7.142], [10.034, 6.24, 5.978], [0.749, 9.134, 10.308], [8.619, 1.202, 12.304], [4.219, 4.968, 6.475], [0.289, 5.871, 11.336], [3.448, 1.832, 9.397], [5.966, 5.139, 8.766], [3.974, 5.981, 10.741], [7.697, 0.242, 5.999], [4.39, 5.832, 12.307], [8.454, 5.959, 6.355], [1.463, 8.496, 12.855], [8.807, 8.455, 14.45], [9.74, 4.918, 10.622], [3.634, 6.554, 8.337], [2.22, 6.694, 6.172], [6.836, 9.713, 10.059], [1.938, 1.7, 7.088], [7.77, 4.581, 5.765], [6.352, 8.117, 6.259], [4.83, 7.526, 6.115], [7.08, 3.042, 11.249], [6.477, 3.612, 12.661], [3.543, 1.309, 12.58], [3.028, 2.708, 6.386], [8.917, 8.716, 9.121], [7.33, 5.992, 9.2], [8.655, 2.882, 7.282], [9.081, 1.971, 9.679], [9.815, 9.7, 14.35], [9.573, 3.614, 11.589], [2.222, 2.153, 10.415], [8.58, 2.356, 11.201], [7.491, 9.409, 8.642], [9.236, 10.458, 5.556], [0.541, 7.594, 8.073], [1.63, 9.463, 11.61], [6.641, 9.567, 5.527], [3.904, 3.24, 8.734], [10.012, 4.357, 9.104], [8.259, 5.696, 10.484], [6.643, 8.289, 7.842], [4.828, 6.189, 9.413], [2.068, 1.869, 11.988], [1.842, 4.322, 15.258], [7.672, 0.173, 7.633], [6.182, 7.139, 16.257], [0.144, 10.117, 7.841], [0.609, 8.67, 5.672], [5.844, 3.1, 6.971], [0.024, 8.908, 8.921], [0.727, 7.261, 6.473], [7.322, 1.73, 5.447], [9.849, 10.427, 17.487], [5.519, 10.037, 12.346], [4.857, 9.047, 17.892], [1.306, 0.767, 5.916], [0.179, 10.134, 6.21], [4.336, 0.234, 11.578], [0.671, 2.4, 7.888], [1.787, 3.102, 12.92], [3.73, 6.478, 6.739], [7.495, 7.1, 5.713], [4.991, 4.297, 12.337], [7.357, 3.101, 6.354], [3.254, 7.204, 19.678], [0.665, 1.685, 21.998], [8.35, 6.898, 25.213], [1.962, 3.578, 21.463], [0.453, 7.036, 19.963], [9.498, 1.649, 25.641], [3.138, 3.271, 19.64], [9.824, 3.4, 23.828], [9.831, 5.362, 15.447], [8.244, 5.186, 20.968], [4.248, 5.145, 25.638], [1.85, 3.396, 23.635], [1.811, 8.648, 25.594], [10.05, 8.824, 20.48], [10.135, 1.604, 20.249], [9.499, 8.647, 25.641], [7.09, 3.507, 21.479], [7.098, 3.401, 23.628], [4.558, 8.691, 20.037], [2.23, 10.449, 21.586], [2.03, 6.892, 21.419], [8.35, 3.399, 25.214], [4.254, 8.652, 25.637], [7.057, 8.65, 25.582], [5.69, 8.651, 24.108], [5.012, 4.998, 15.019], [10.941, 8.649, 24.119], [4.253, 1.649, 25.637], [4.943, 1.545, 18.248], [4.569, 3.399, 23.82], [3.058, 1.492, 15.76], [9.47, 9.199, 18.534], [0.673, 5.202, 17.975], [4.574, 6.899, 23.828], [8.395, 0.073, 16.78], [5.689, 1.651, 24.107], [8.353, 10.398, 25.214], [1.809, 1.65, 25.596], [10.941, 1.65, 24.12], [3.103, 3.397, 25.218], [7.174, 10.219, 21.476], [10.488, 1.58, 15.186], [9.822, 6.902, 23.823], [7.053, 5.15, 25.585], [3.103, 6.899, 25.218], [7.1, 6.897, 23.626], [1.852, 6.902, 23.634], [0.725, 5.223, 22.006], [4.573, 10.402, 23.821], [5.896, 5.137, 22.02], [9.06, 0.087, 21.108], [3.108, 10.398, 25.219], [0.734, 8.676, 22.057], [6.98, 6.772, 21.461], [0.422, 3.469, 20.091], [6.105, 0.793, 15.985], [3.171, 1.816, 21.79], [1.805, 5.153, 25.586], [5.843, 3.433, 19.933], [9.495, 5.152, 25.637], [5.687, 5.148, 24.11], [4.457, 1.879, 20.206], [7.057, 1.652, 25.581], [5.848, 8.614, 21.904], [3.164, 5.216, 21.271], [9.77, 5.143, 19.512], [6.521, 9.926, 19.664], [9.826, 10.399, 23.828], [1.852, 10.398, 23.638], [7.101, 10.398, 23.628], [4.441, 0.25, 16.724], [10.937, 5.152, 24.113], [8.321, 8.23, 21.25], [1.176, 0.486, 12.194], [6.14, 2.436, 13.718], [7.416, 4.705, 13.379], [0.711, 6.048, 13.551], [1.472, 7.354, 15.274], [0.911, 10.395, 20.06], [3.498, 9.364, 15.448], [8.755, 6.653, 18.374], [8.253, 2.378, 20.294], [5.388, 7.013, 12.772], [5.995, 7.047, 19.674], [3.09, 5.852, 13.274], [3.992, 7.086, 15.442], [7.292, 5.185, 15.568], [8.028, 1.054, 14.525], [6.048, 1.55, 21.823], [1.456, 10.31, 14.755], [6.954, 8.44, 11.9], [7.192, 8.368, 17.821], [3.206, 8.642, 21.69], [10.596, 3.442, 16.47], [10.118, 1.378, 18.17], [4.306, 5.232, 19.022], [3.181, 9.647, 11.152], [9.043, 7.335, 13.316], [8.906, 3.923, 18.19], [8.16, 2.964, 15.884], [8.809, 7.852, 15.961], [7.137, 2.43, 17.951], [10.761, 7.183, 17.152], [3.687, 0.006, 20.07], [3.419, 6.08, 17.237], [3.623, 3.326, 14.441], [6.141, 4.292, 17.417], [0.658, 9.739, 16.812]]}, "run_times": ["melt and quench of 2 cells with the learned potential PET-MAD, 64 runs (180 atoms): 2,198 to 5,347 s each on 4 vCPUs (AMD EPYC, Intel Xeon).", "r²SCAN relaxation, 127 runs (180 atoms): 214 to 1,680 s each on 16 vCPUs (AMD EPYC, Intel Xeon).", "HSE06 single point, 4 runs (180 atoms): 546 to 1,137 s each on 16 vCPUs (AMD EPYC, Intel Xeon)."]}